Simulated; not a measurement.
{"formula": "CoNi15", "space_group": "P4/mmm", "property": "magnetocrystalline anisotropy and orbital moments", "method": {"name": "r²SCAN with spin–orbit coupling, in the projected form, by second variation, summed by tetrahedra, without the spins' canting", "program": "dft", "known_error": "On 20 ferromagnetic metals in our tests, given their measured structures and orders, it had the measured easy direction for 16 and the anisotropy constant within a factor of two for 10, but another order can reverse its sign. r²SCAN has no unique form for spins that can tilt. On 60 random magnets with small cells, in the DFT code but with smearing, older PAW data and coarser k-meshes, the spin–orbit part in its multicollinear form, which we trust less, differed from the projected form's by a median of 21%, and had the other sign for 6."}, "notes": ["An element's sites are numbered as they come in the structure.", "The remaining notes are on the crystal's structure and ground state.", "r²SCAN puts the magnetic metals Cr, Fe and Co too low in energy beside many of their compounds, so one that has been made can seem unstable, most of all where that element is among its competing phases.", "r²SCAN can give a metal moments that are too large, or that the real one lacks, and can choose the wrong order."], "caution": "Some of these results are doubtful; see the notes after them.", "values": {"anisotropy_constant_MJ_per_m3": -0.026, "anisotropy_energy_meV_per_magnetic_atom": -0.0017, "easy_plane_at_right_angles_to": "c", "direction_is_clear_of_the_k_point_error": false, "spin_magnetisation_T": 0.92, "orbital_moments_μB": {"spins along c": {"Co": 0.09, "Ni3": 0.056, "Ni4": 0.049, "Ni2": 0.052, "Ni5": 0.047, "Ni1": 0.054, "Ni6": 0.052}, "spins along a": {"Co": 0.082, "Ni3": 0.055, "Ni4": 0.049, "Ni2": 0.053, "Ni5": 0.052, "Ni1": 0.054, "Ni6": 0.05}}}, "structure": {"cell": {"a": 4.923, "c": 6.963}, "sites": [["Co", "1a", 0, 0, 0], ["Ni", "1b", 0, 0, 0.5], ["Ni", "1c", 0.5, 0.5, 0], ["Ni", "1d", 0.5, 0.5, 0.5], ["Ni", "2e", 0, 0.5, 0.5], ["Ni", "2f", 0, 0.5, 0], ["Ni", "8r", 0.2499, 0.2499, 0.2496]], "relaxed_in": "r²SCAN", "starting_structure": "a guess, made by putting other elements into another crystal's structure, and relaxing or resizing it with learned potentials"}, "ground_state": {"method": "r²SCAN", "program": "dft", "energy_above_hull_meV_per_atom": 5, "magnetic_order": "ferromagnetic"}, "notes_on_the_results": {"notes": ["Spin–orbit coupling is added to the collinear state by second variation. In r²SCAN the spin moments within atomic spheres are Co 1.98, Ni3 0.79, Ni4 0.83, Ni2 0.83, Ni5 0.84, Ni1 0.84, Ni6 0.84 μB. The magnetic atoms are taken to be those of Co, Ni3, Ni4, Ni2, Ni5, Ni1 and Ni6.", "The spins come out lying in the plane at right angles to c. Along c they cost 0.0017 meV per magnetic atom more, so K = −0.026 MJ/m³, to within about 0.047 from the k-points and how they are summed. K is too near its error, so which direction is easier isn't settled.", "In meV per magnetic atom, the energy along a less that along c is made of +0.0046 from spin–orbit coupling in second variation with smearing, −0.0062 from removing the smearing and −0.0001 from the dipolar fields between the atoms (without a sample's shape). Half the change in each element's spin–orbit energy is Co +0.0052, Ni −0.0006. That splits what two elements cause together equally between them, and would add up to the first part if second order were exact. The shares leave out what removing the smearing adds, so they are at best a rough guide to which element causes the anisotropy.", "Orbital moments are means over a site's atoms, projected on orthogonalised (Löwdin) atomic orbitals, in second variation, and positive where parallel to the atom's spin.", "The anisotropy field 2|K|/M would be 0.072 T, but no field, magnetic hardness or energy product is given as a value, since K's sign isn't settled.", "The dipolar part is summed over the spin density of the run without spin–orbit coupling. It leaves out each atom's field on itself, taking an atom to be all the points that lie nearest to it.", "In its projected form, r²SCAN sees the spin density only along the direction that is being tested, so a tilt of the spins away from that direction has no exchange field. Symmetry lets the spins cant when they lie along some of these directions. The projected form leaves out the energy of that canting, which can exceed the whole anisotropy, and reverse its sign.", "The finest k-mesh has 1,024 points. The directions' energies are summed on it by tetrahedra, which have no smearing but converge more slowly with the k-mesh. The density, the spin and orbital moments and the elements' shares have a Gaussian smearing of 0.1 eV. The PAW data and the cutoff, of 561 eV, are the defaults of the DFT code.", "The anisotropy is for 0 K, and includes the dipolar energy. We haven't tested the orbital moments against measurements. The anisotropy belongs to the distorted crystal, and can be quite different in space group Pm-3m, with which the relaxation began.", "The remaining notes are on the crystal's structure and ground state.", "The crystal's relaxation began in space group Pm-3m with 16 atoms in the primitive cell, and didn't keep that symmetry."]}, "run_times": {"this_property": ["r²SCAN single point (32 atoms, 128 k-points, spin-polarised): 20 s on 16 vCPUs (Intel Xeon).", "NumPy and SciPy, dipolar sum over the spin density: 6 s on 16 vCPUs (Intel Xeon).", "r²SCAN single point with force-theorem magnetic anisotropy, continued from the converged state, 2 runs (32 atoms, 128 k-points, spin-polarised): 2.2 min and 9.0 min (1,024-point k-mesh for the non-self-consistent bands) on 16 vCPUs (Intel Xeon).", "Together these used 3.1 vCPU-hours."]}}